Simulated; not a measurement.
{"material": "amorphous SiO₂/largely crystalline HfO₂ with an oxide layer of 75% P and 25% Nd", "family": "dipole layers between amorphous silica and largely crystalline hafnia", "design": {"dopant": "P", "codopant": "Nd", "share": 25}, "added_cations_1e14_per_cm2": {"Nd": 1.81, "P": 5.44}, "method": "Learned potentials made this structure. NEP89 quenched the two films, and PET-MAD relaxed them, and then, with every mass set to 25 u, melted the middle of the stack at 5000 K, held it at 3200 K for 4.5 ps, cooled it to 1400 K in 9 ps and then to 100 K, and relaxed it. r²SCAN in our DFT code at 500 eV (PAW, Γ point, dipole correction) then relaxed it for up to 12 steps, towards 0.12 eV/Å. Atoms tagged 0 stayed where the potentials put them, and those tagged 2 moved as one body. The undoped stacks' and crystalline oxides' values were calculated beforehand in our DFT code, with the same PAW files. A threshold shift is the vacuum step of a blank, which is the same stack with a layer of HfO₂, less this stack's. The learned potential is poor for open 4f shells, so it melted La in place of Nd, and only the DFT relaxation tells the two apart. There Nd is trivalent, with its 4f electrons held in the core, so their levels are left out of the gap. In trials with P alone, no chain of bonds joined the silica to the hafnia in 3 of 16 cells. The shift of such a cell is that of two separate faces with the oxide between them, and not of a bonded gate stack.", "check_against_measurements": "This method missed its check: for six elements, differences between mean shifts were 0.32 V off, where 0.25 was allowed and predicting no change gives 0.44. That supports a large change's direction, and not its size. The other quantities are unchecked. No measured shift was compared for Nd. No measured shift was compared for P.", "limits": "There is no silicon channel, gate metal or fixed charge, and the layer was put at the interface by hand. The potentials have no explicit long-range electrostatics. PET-MAD's energies favour large dipoles more than r²SCAN's do, so it probably exaggerates differences between layers. The slab's free faces can set its gap. The melt's height is fixed by an assumed volume for each oxide, which the added thickness mostly repeats.", "note": "This is one small glass. Its step scatters from glass to glass by 0.6 to 1.2 V, depending on the layer, so only the mean of many is a prediction. A state's shares are as our DFT code divides it among the atoms, and another division would give other shares.", "caution": "Some of these results are doubtful; see the notes after them.", "zero_of_the_shifts": "The blank only adds HfO₂ to HfO₂, which should shift nothing, yet its vacuum step lies 0.26 ± 0.05 V from that of the stack with no layer, for an unknown cause. So the zero of these shifts is unsure by about that much, and those from the blank were mostly more negative than the measured ones.", "threshold_shift_of_all_cells_V": {"mean": -0.706, "standard_error": 0.099, "cells": 126, "mean_from_the_stack_with_no_layer": -0.432}, "r2SCAN": {"vacuum_step_hafnia_less_silica_eV": 0.265, "slab_gap_eV": 3.964, "highest_filled_state_shares": {"O": 0.95, "Si": 0.0, "Hf": 0.05, "P": 0.0, "Nd": 0.0}, "lowest_empty_state_shares": {"O": 0.71, "Si": 0.28, "Hf": 0.0, "P": 0.01, "Nd": 0.0}, "threshold_shift_V": -1.909, "largest_force_left_eV_per_angstrom": 0.674, "dopants": {"Nd": {"effective_coordination_number": 5.36, "oxygen_bond_angstrom": 2.401, "share_of_its_oxygens_on_Si": 0.2, "share_of_its_oxygens_on_Hf": 0.3}, "P": {"effective_coordination_number": 3.88, "oxygen_bond_angstrom": 1.534, "share_of_its_oxygens_on_Si": 0.35, "share_of_its_oxygens_on_Hf": 0.39}}, "Si_O_Si_bridges": 43, "oxygens_on_one_Si": 10, "O_O_bonds": 0}, "structure_from_the_learned_potentials": {"cell_angstrom": [10.5, 10.5, 30.0], "elements": "O O O O O O Si Si Si O O O Si O Si Si Si Si O O O O O Si O O O Si O O Si O O O Si O O O Si O O Si O O O O O Si Si O Si O O O O O Si O O Si O Si O Si Si Si O O Si O O O O Hf Hf O Hf Hf O O Hf O O O Hf O O O O O O O Hf O Hf O O O O O Hf Hf O O O Hf Hf Hf O Hf O Hf O O O Hf O Hf O O O O O Hf O O O O O Hf O O Hf O Hf O O O Hf O O Hf Hf O O O O O O P O O O O O P O O P Nd O P O O O P O O Nd P", "tags": "11001100000011010001100001110101101101101100000100001011100001010101011112222112122221212122212121222122211211112112121221211112221211111111221211111111111111111111111111", "positions_angstrom": [[8.481, 3.84, 11.931], [2.181, 5.703, 12.854], [2.245, 6.961, 5.943], [9.739, 0.756, 5.156], [8.838, 9.052, 11.573], [7.18, 10.175, 10.099], [4.377, 3.445, 6.724], [8.325, 4.834, 6.504], [2.793, 5.748, 6.871], [3.972, 4.904, 6.092], [1.731, 2.239, 8.794], [9.006, 8.667, 5.484], [3.959, 9.314, 11.203], [2.566, 10.055, 11.537], [6.05, 4.673, 8.732], [7.727, 10.227, 11.622], [5.438, 9.182, 6.56], [8.047, 7.608, 6.281], [8.058, 1.578, 6.927], [0.411, 10.013, 12.546], [5.59, 6.088, 9.386], [2.16, 9.079, 7.693], [0.265, 2.458, 6.733], [9.608, 6.411, 8.515], [4.755, 3.789, 8.284], [7.182, 4.012, 9.72], [0.164, 5.742, 14.431], [10.418, 8.836, 11.482], [3.973, 8.956, 5.885], [8.068, 1.235, 12.043], [6.451, 1.424, 6.804], [6.138, 2.902, 12.908], [3.699, 3.593, 12.38], [10.213, 9.863, 7.363], [8.68, 4.214, 10.359], [9.817, 3.14, 9.789], [1.187, 9.284, 5.286], [3.386, 5.49, 10.582], [4.8, 3.534, 13.588], [9.506, 5.06, 7.617], [9.261, 5.755, 10.004], [2.689, 4.65, 11.74], [5.422, 9.258, 8.203], [1.712, 4.614, 7.343], [3.032, 2.526, 6.61], [6.487, 8.022, 6.154], [5.645, 2.652, 6.092], [4.05, 6.554, 9.612], [9.346, 2.083, 6.066], [3.34, 6.514, 8.183], [2.411, 8.58, 6.157], [6.914, 4.845, 7.351], [3.844, 8.015, 10.286], [8.411, 7.38, 7.89], [0.448, 9.171, 9.958], [6.741, 9.675, 12.833], [0.844, 2.699, 10.114], [0.404, 7.352, 8.286], [8.251, 6.157, 5.567], [1.647, 2.975, 7.365], [6.047, 0.08, 6.001], [1.107, 6.707, 13.491], [5.942, 1.275, 8.337], [7.757, 2.665, 12.862], [10.173, 9.781, 5.742], [5.838, 10.437, 9.24], [8.738, 3.546, 5.583], [4.74, 10.485, 10.438], [0.667, 8.96, 8.307], [8.296, 2.597, 14.351], [0.377, 7.458, 12.214], [2.001, 1.336, 13.277], [7.791, 6.55, 19.071], [2.128, 4.522, 23.312], [9.125, 4.515, 23.318], [0.376, 0.38, 23.02], [0.382, 7.105, 24.413], [7.83, 7.851, 20.714], [4.43, 9.315, 18.935], [7.38, 5.631, 23.033], [9.05, 0.051, 18.991], [7.38, 0.382, 23.027], [5.631, 5.961, 24.844], [0.361, 3.102, 22.829], [3.878, 1.852, 24.413], [8.907, 4.241, 21.135], [2.126, 0.712, 24.83], [2.097, 4.506, 21.214], [5.625, 3.15, 24.797], [2.227, 9.43, 21.229], [2.137, 8.405, 24.776], [3.896, 8.354, 22.824], [0.373, 1.853, 24.412], [9.241, 9.445, 21.156], [3.886, 7.107, 24.412], [2.456, 1.917, 20.209], [9.132, 8.402, 24.79], [5.973, 0.044, 17.455], [2.132, 5.965, 24.836], [2.12, 3.152, 24.779], [5.632, 9.767, 23.308], [0.524, 8.465, 20.632], [9.128, 0.707, 24.838], [3.881, 0.382, 23.018], [5.636, 8.403, 24.788], [7.266, 3.11, 20.594], [5.526, 8.627, 17.059], [5.631, 4.516, 23.321], [4.764, 6.901, 18.179], [3.793, 3.362, 20.662], [5.805, 7.135, 20.723], [5.855, 5.65, 19.311], [5.623, 0.707, 24.836], [2.363, 7.353, 19.868], [9.945, 8.598, 18.778], [7.376, 1.853, 24.42], [3.863, 4.711, 19.106], [9.127, 9.766, 23.311], [5.288, 2.051, 20.186], [9.135, 5.96, 24.842], [3.886, 3.103, 22.832], [9.646, 5.399, 16.664], [3.884, 5.629, 23.028], [0.242, 4.9, 20.498], [7.008, 3.988, 18.812], [5.654, 4.422, 21.123], [0.773, 5.698, 18.801], [9.119, 3.15, 24.796], [7.374, 3.1, 22.835], [2.13, 9.771, 23.304], [9.025, 1.13, 17.402], [0.378, 5.628, 23.027], [4.0, 8.394, 20.656], [0.275, 3.027, 19.531], [9.029, 7.257, 17.542], [4.997, 6.892, 15.684], [2.444, 7.918, 16.936], [7.385, 9.268, 19.36], [5.856, 0.228, 19.458], [5.467, 9.767, 21.232], [0.376, 8.352, 22.827], [7.384, 7.107, 24.419], [2.633, 6.227, 18.201], [7.386, 8.351, 22.83], [1.469, 3.862, 11.027], [0.291, 3.481, 15.625], [7.092, 5.425, 15.326], [5.081, 5.171, 13.848], [0.018, 8.028, 16.217], [1.515, 0.514, 12.159], [1.65, 9.966, 15.734], [1.788, 7.816, 14.47], [1.762, 5.356, 16.383], [7.418, 8.063, 16.833], [6.341, 7.333, 13.656], [5.749, 8.789, 13.615], [7.768, 1.285, 19.961], [1.736, 1.852, 17.849], [0.394, 4.993, 15.821], [8.34, 3.067, 16.527], [0.887, 1.325, 11.005], [5.904, 6.122, 14.772], [0.458, 0.53, 19.606], [5.41, 9.344, 14.956], [9.803, 6.84, 20.868], [1.227, 1.845, 19.286], [4.182, 2.811, 14.863], [4.504, 8.788, 12.663], [2.227, 1.815, 15.638], [1.448, 8.481, 15.906]]}, "structure_after_r2SCAN": {"cell_angstrom": [10.5, 10.5, 30.0], "elements": "O O O O O O Si Si Si O O O Si O Si Si Si Si O O O O O Si O O O Si O O Si O O O Si O O O Si O O Si O O O O O Si Si O Si O O O O O Si O O Si O Si O Si Si Si O O Si O O O O Hf Hf O Hf Hf O O Hf O O O Hf O O O O O O O Hf O Hf O O O O O Hf Hf O O O Hf Hf Hf O Hf O Hf O O O Hf O Hf O O O O O Hf O O O O O Hf O O Hf O Hf O O O Hf O O Hf Hf O O O O O O P O O O O O P O O P Nd O P O O O P O O Nd P", "tags": "11001100000011010001100001110101101101101100000100001011100001010101011112222112122221212122212121222122211211112112121221211112221211111111221211111111111111111111111111", "positions_angstrom": [[8.498, 3.772, 11.866], [2.376, 5.627, 12.705], [2.245, 6.961, 5.943], [9.739, 0.756, 5.156], [8.946, 8.97, 11.379], [7.182, 10.151, 10.072], [4.377, 3.445, 6.724], [8.325, 4.834, 6.504], [2.793, 5.748, 6.871], [3.972, 4.904, 6.092], [1.731, 2.239, 8.794], [9.006, 8.667, 5.484], [3.944, 9.351, 11.243], [2.602, 10.174, 11.612], [6.05, 4.673, 8.732], [7.835, 10.132, 11.554], [5.438, 9.182, 6.56], [8.047, 7.608, 6.281], [8.058, 1.578, 6.927], [0.414, 10.024, 12.508], [5.6, 6.108, 9.364], [2.16, 9.079, 7.693], [0.265, 2.458, 6.733], [9.608, 6.411, 8.515], [4.755, 3.789, 8.284], [7.172, 4.003, 9.703], [0.287, 6.12, 14.107], [10.534, 8.872, 11.375], [3.973, 8.956, 5.885], [8.197, 1.12, 12.008], [6.451, 1.424, 6.804], [6.201, 2.661, 12.789], [3.862, 3.491, 12.102], [10.213, 9.863, 7.363], [8.676, 4.204, 10.322], [9.8, 3.156, 9.694], [1.187, 9.284, 5.286], [3.372, 5.382, 10.397], [4.865, 3.377, 13.398], [9.506, 5.06, 7.617], [9.245, 5.751, 9.988], [2.771, 4.534, 11.599], [5.422, 9.258, 8.203], [1.712, 4.614, 7.343], [3.032, 2.526, 6.61], [6.487, 8.022, 6.154], [5.645, 2.652, 6.092], [4.056, 6.565, 9.61], [9.346, 2.083, 6.066], [3.34, 6.514, 8.183], [2.411, 8.58, 6.157], [6.914, 4.845, 7.351], [3.826, 7.984, 10.389], [8.411, 7.38, 7.89], [0.56, 9.287, 9.889], [6.949, 9.457, 12.774], [0.798, 2.672, 10.077], [0.404, 7.352, 8.286], [8.251, 6.157, 5.567], [1.647, 2.975, 7.365], [6.047, 0.08, 6.001], [1.406, 6.815, 13.161], [5.942, 1.275, 8.337], [7.827, 2.562, 12.784], [10.173, 9.781, 5.742], [5.836, 10.435, 9.241], [8.738, 3.546, 5.583], [4.718, 10.477, 10.401], [0.667, 8.96, 8.307], [8.409, 2.605, 14.242], [0.653, 7.48, 11.869], [1.776, 1.662, 13.061], [8.696, 7.24, 18.586], [3.159, 5.29, 22.669], [10.156, 5.284, 22.675], [1.407, 1.149, 22.378], [1.413, 7.874, 23.771], [8.777, 8.588, 20.145], [5.415, 10.338, 18.358], [8.41, 6.399, 22.391], [10.099, 0.692, 18.403], [8.41, 1.15, 22.384], [6.662, 6.73, 24.202], [1.392, 3.87, 22.187], [4.909, 2.621, 23.77], [9.911, 5.006, 20.497], [3.157, 1.481, 24.188], [3.157, 5.268, 20.595], [6.656, 3.918, 24.155], [3.276, 10.124, 20.582], [3.168, 9.174, 24.134], [4.926, 9.123, 22.182], [1.404, 2.622, 23.77], [10.18, 10.151, 20.488], [4.917, 7.876, 23.77], [3.488, 2.578, 19.817], [10.163, 9.171, 24.148], [7.207, 1.074, 16.938], [3.163, 6.734, 24.194], [3.151, 3.92, 24.137], [6.663, 10.536, 22.666], [1.572, 9.173, 19.959], [10.159, 1.476, 24.195], [4.912, 1.15, 22.376], [6.667, 9.172, 24.145], [8.29, 3.894, 20.009], [6.616, 9.641, 16.764], [6.662, 5.285, 22.678], [5.715, 7.878, 17.745], [4.788, 4.105, 20.071], [6.757, 7.871, 20.173], [6.777, 6.406, 18.731], [6.654, 1.475, 24.193], [3.335, 8.105, 19.12], [10.9, 9.281, 18.108], [8.406, 2.622, 23.777], [4.901, 5.419, 18.487], [10.158, 10.535, 22.668], [6.354, 2.812, 19.782], [10.166, 6.728, 24.199], [4.917, 3.871, 22.189], [10.143, 5.957, 16.467], [4.914, 6.398, 22.386], [1.283, 5.587, 19.908], [7.914, 4.688, 18.22], [6.669, 5.207, 20.508], [1.898, 6.203, 18.208], [10.15, 3.919, 24.153], [8.405, 3.869, 22.192], [3.161, 10.54, 22.662], [10.413, 1.641, 16.744], [1.409, 6.396, 22.385], [4.982, 9.124, 19.922], [1.289, 3.616, 19.124], [9.775, 7.933, 17.006], [4.778, 6.388, 15.674], [2.985, 8.372, 16.278], [8.312, 9.929, 18.621], [6.909, 1.086, 19.002], [6.576, 10.455, 20.601], [1.407, 9.121, 22.185], [8.415, 7.876, 23.777], [3.625, 6.815, 17.436], [8.416, 9.12, 22.187], [1.461, 3.792, 11.005], [0.436, 3.929, 15.323], [7.13, 5.42, 15.328], [5.292, 4.982, 13.643], [0.564, 8.49, 15.525], [1.445, 0.609, 12.094], [2.224, 10.296, 14.931], [2.277, 7.999, 13.869], [2.168, 5.733, 15.736], [8.175, 8.622, 16.152], [6.192, 7.252, 13.741], [5.849, 8.761, 13.596], [8.824, 2.114, 19.161], [2.786, 2.414, 17.48], [0.721, 5.426, 15.488], [8.676, 3.307, 16.306], [0.758, 1.242, 10.852], [5.854, 5.918, 14.754], [1.462, 1.127, 19.191], [5.663, 9.436, 14.928], [10.843, 7.56, 20.192], [2.259, 2.452, 18.898], [4.126, 2.741, 14.63], [4.598, 8.919, 12.681], [2.018, 2.119, 15.411], [2.014, 8.843, 15.212]]}, "notes_on_the_results": {"known_limit": "Where our DFT code holds a lanthanide's 4f shell in the core, it uses pslibrary's PAW files with an added f projector. That projector was set by agreement with VASP, so a repeat in VASP isn't wholly independent. "}, "run_times": ["melt and quench of 2 cells with the learned potential PET-MAD, 64 runs (170 atoms): 2,519 to 5,143 s each on 4 vCPUs (AMD EPYC, Intel Xeon).", "r²SCAN relaxation in our DFT code, 127 runs (170 atoms): 147 to 1,183 s each on 16 vCPUs (AMD EPYC, Intel Xeon).", "HSE06 single point in our DFT code, 4 runs (170 atoms): 701 to 963 s each on 16 vCPUs (Intel Xeon).", "r²SCAN relaxation in our DFT code (170 atoms): 905 s on 16 vCPUs (Intel Xeon)."]}